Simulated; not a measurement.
{"formula": "Ba2HIO6", "space_group": "Cm", "property": "effective masses", "method": {"name": "r²SCAN without spin–orbit coupling or phonons, as the bare bands' conductivity masses, averaged over each edge's carriers at 300 K", "program": "The DFT code and BoltzTraP2 26.3.1", "known_error": "We have no test on bands as narrow as its holes', whose masses depend strongly on the functional, and whose real carriers often hop as small polarons, while in our tests the electrons' masses of 12 semiconductors were 8% off HSE06's."}, "notes": ["A carrier's mass is the harmonic mean over directions.", "The distance to the next band is the least at one k-point, among the states within 0.1 eV of the edge.", "The remaining notes are on the crystal's structure and ground state.", "The gap in r²SCAN is typically 20 to 30% too narrow, by our tests."], "structure": {"cell": {"a": 7.99, "b": 8.792, "c": 5.618, "beta": 131.55}, "sites": [["Ba", "4b", 0, 0.2373, 0], ["H", "2a", 0.2187, 0, 0.6111], ["I", "2a", 0.4989, 0, 0.4946], ["O", "2a", 0.2037, 0, 0.4246], ["O", "2a", 0.2894, 0, 0.048], ["O", "2a", 0.6564, 0, 0.9266], ["O", "2a", 0.748, 0, 0.541], ["O", "4b", 0.4804, 0.2125, 0.4869]], "relaxed_in": "r²SCAN", "starting_structure": "a calculated one from the Alexandria database"}, "values": {"electron_mass_mₑ": 0.64, "electron_masses_by_direction_mₑ": {"along b": 0.62, "at 23° from the normal to the ab plane": 0.63, "at 3° from [10−1]": 0.67}, "electron_density_of_states_mass_mₑ": 0.62, "effective_density_of_conduction_states_at_300_K_per_cm3": 1.2e+19, "conduction_bottom_at": "Γ", "distance_to_the_next_conduction_band_eV": 2.35, "hole_mass_mₑ": 4.9, "hole_masses_by_direction_mₑ": {"at 3° from the normal to the ab plane": 3.4, "along b": 3.7, "at 3° from a": 22}, "hole_density_of_states_mass_mₑ": 5.2, "effective_density_of_valence_states_at_300_K_per_cm3": 3e+20, "valence_top_at": "Γ", "distance_to_the_next_valence_band_eV": 0.13}, "ground_state": {"method": "r²SCAN", "program": "dft", "energy_above_hull_meV_per_atom": 1, "magnetic_order": "none"}, "run_times": {"this_property": ["r²SCAN single point with band energies, 2 runs (10 atoms, 4×4×4 k-mesh): 16 s (bands at 130 k-points) and 28 s (bands at 109 k-points) on 4 vCPUs (Intel Xeon).", "r²SCAN single point with band energies, 3 runs (10 atoms, 4×4×4 k-mesh): from 12 s (bands at 320 k-points) to 18 s (bands at 286 k-points) on 16 vCPUs, summing to 42 s.", "BoltzTraP2, band interpolation and Boltzmann transport (10 atoms, 4 bands, 501 irreducible k-points): 9 s on 4 vCPUs (Intel Xeon).", "Together these used 15 vCPU-minutes."]}}